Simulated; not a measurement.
{"formula": "Ti3MnN", "space_group": "Cmcm", "property": "relaxed structure and formation energy", "method": {"name": "r²SCAN", "program": "dft", "known_error": "On magnetic metals in our tests, it missed measured formation enthalpies by 0.08 eV per atom and volumes by 2% on average. Its competing phases and elements may have used any of our builds. Put on one zero, their energies agreed within 0.13 meV per atom in nine of ten, but about one magnetic run in fifty ended in another state."}, "notes": ["A learned potential took the relaxation's first steps, and DFT finished it. No distortion of lower symmetry was looked for, except any that an order of spins or orbitals brings, so the crystal may be unstable against one.", "The hull is built from a list of measured and predicted phases of these elements, in the same method. Most of those were relaxed by a learned potential and then loosely by DFT, which in a few left the potential's cell as it was.", "In our tests the cohesive energies of 22 transition metals missed by 0.4 eV per atom on average, and a compound carries its elements' errors in proportion.", "The states at the Fermi level are averaged over about 0.1 eV.", "A label such as Ti1 counts that element's sites, in the structure's order.", "Our list of phases has no other structure of this formula, so none was compared.", "A non-collinear magnetic order, of which none was calculated, may be lower.", "r²SCAN can give a metal moments that are too large, or that the real one lacks, and can choose the wrong order."], "caution": "Some of these results are doubtful; see the notes after them.", "values": {"formation_energy_eV_per_atom": -0.863, "energy_above_hull_meV_per_atom": 61, "cohesive_energy_eV_per_atom": 5.28, "band_gap_eV": 0.0, "states_at_fermi_level_per_eV_per_atom": 0.59, "unenhanced_sommerfeld_coefficient_mJ_per_K2_per_mol_of_atoms": 1.39, "density_g_per_cm3": 5.16, "volume_Å3_per_atom": 13.69, "magnetic_order": "antiferromagnetic", "kind_of_order_is_decided_in_this_method": true, "net_moment_μB_per_formula_unit": 0.0, "dimensions_of_bonding": 3, "is_polar": false, "nearest_neighbours_Å": {"Ti–N": 2.06, "Ti–Mn": 2.68}, "neighbours": {"Ti1": "2 N at 2.12 Å (161° apart), 3 Mn (2 at 2.77 and 1 at 3.15 Å) and 10 Ti (4 at 2.93 and 6 at 2.98 Å)", "Ti2": "2 N at 2.06 Å (93° apart), 3 Mn (1 at 2.68 and 2 at 2.75 Å) and 9 Ti at 2.83 to 3.14 Å", "Mn": "9 Ti (8 at 2.68 to 2.77 and 1 at 3.15 Å) and 2 Mn at 2.98 Å", "N": "6 Ti (4 at 2.06 and 2 at 2.12 Å) [NTi₆ octahedron]"}, "lowest_mixture_of_other_formulas": [{"formula": "Ti2N", "space_group": "P4_2/mnm", "share_of_atoms": 0.6, "formation_energy_eV_per_atom": -1.458, "structure_is_from": "the Materials Project"}, {"formula": "TiMn", "space_group": "Pm-3m", "share_of_atoms": 0.4, "formation_energy_eV_per_atom": -0.124, "structure_is_by_analogy": true}], "energy_above_that_mixture_meV_per_atom": 61}, "structure": {"cell": {"a": 2.981, "b": 10.984, "c": 8.359}, "sites": [["Ti", "4c", 0, 0.0311, 0.25], ["Ti", "8f", 0, 0.3732, 0.0315], ["Mn", "4c", 0, 0.744, 0.25], ["N", "4a", 0, 0, 0]], "relaxed_in": "r²SCAN", "before_relaxation": {"source": "a calculated one from the Open Quantum Materials Database", "space_group": "Cmcm", "cell": {"a": 3.029, "b": 10.457, "c": 8.011}, "sites": [["Ti", "4c", 0, 0.06, 0.25], ["Ti", "8f", 0, 0.366, 0.0551], ["Mn", "4c", 0, 0.7439, 0.25], ["N", "4a", 0, 0, 0]]}}, "notes_on_the_results": {"notes": ["The formation energy is relative to ω-Ti (lower in r²SCAN than its usual form), antiferromagnetic δ-Mn (lower in r²SCAN than its usual form) and N₂ molecules.", "In its magnetic order, a distortion strains the crystal by up to 0.7% and shifts atoms by up to 0.06 Å, which is averaged out in the structure that is given."]}, "run_times": {"relaxation_and_ground_state": ["The learned potential PET-OMat, first guess at the structure, which DFT may not use (10 atoms): 10 s on 4 vCPUs (AMD EPYC).", "r²SCAN single point (10 atoms, 96 k-points, spin-polarised): 9 s on 4 vCPUs (AMD EPYC).", "r²SCAN single point, 21 runs (spin-polarised): from 5 s (10 atoms, 432 k-points, light settings) to 85 s (20 atoms, 384 k-points) on 16 vCPUs, summing to 11 min.", "r²SCAN relaxation, 6 runs (spin-polarised): from 20 s (20 atoms, 144 k-points, 6 steps) to 1.9 min (40 atoms, 72 k-points, 7 steps) on 16 vCPUs, summing to 6.8 min.", "r²SCAN single point with band energies (20 atoms, 384 k-points, bands at 260 k-points, spin-polarised): 2.4 min on 16 vCPUs (Intel Xeon).", "Together these used 5.5 vCPU-hours."]}}